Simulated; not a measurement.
{"formula": "Ca2Sn3O8", "space_group": "P6_3mc", "property": "lattice thermal conductivity", "of": {"temperature_K": 600}, "method": {"name": "the phonons' Boltzmann equation with three-phonon, four-phonon and isotope scattering, and wave-like tunnelling between branches, on forces from r²SCAN", "program": "The DFT code, phono3py 4.13 and FourPhonon 1.3, with our own scripts for the force constants", "known_error": "In our test of r²SCAN near 300 K on 44 crystals that are bonded in three dimensions, it lay typically 13% above single crystals' measured values and 50% above polycrystals', and one in ten was off by a factor of 2."}, "notes": ["The crystal is taken as perfectly ordered, and any mixing of its elements on one kind of site, as in a solid solution, would usually lower the conductivity, and greatly if their masses differ widely.", "The conductivity is a mean over directions, for the perfect lattice as it is at 0 K, whether or not that survives to this temperature.", "The force constants were fitted to the forces in 54 randomly displaced supercells, with Born charges found by perturbation theory with r²SCAN.", "The strongest bonds set the cubic forces' share, which says little of a loosely held atom.", "The carriers' medians are weighted by the heat that each mode carries, and that of the free path needn't be the product of the other two. These medians follow whichever modes still carry the heat, so more scattering can raise them.", "Branches are counted from the lowest at each wavevector.", "The phonons' mesh has 245 wavevectors, and a listed mode's share of the heat is that of all its equivalent wavevectors together. The modes nearest Γ also stand for the longer waves that the mesh misses, so their shares, and those of the lowest frequencies, depend on the mesh.", "Tunnelling between branches is in the conductivity, and is left out of the shares of the heat and of the medians.", "Wavevectors q are in the reciprocal axes of the conventional cell.", "The values leave out spin–orbit coupling.", "The remaining notes are on the crystal's structure and ground state.", "The gap in r²SCAN is typically 20 to 30% too narrow, by our tests."], "caution": "Some of these results are doubtful; see the notes after them.", "values": {"conductivity_W_per_m_K": 3.2, "conductivity_by_axis_W_per_m_K": {"a": 3.8, "b": 3.8, "c": 2.0}, "isotopically_pure_conductivity_W_per_m_K": 3.2, "conductivity_in_100_nm_grains_W_per_m_K": 2.5, "conductivity_by_axis_within_one_100_nm_grain_W_per_m_K": {"a": 3.1, "b": 3.1, "c": 1.5}, "frequency_below_which_heat_is_carried_in_100_nm_grains_cm-1": {"50%": 72, "90%": 240}, "percent_of_heat_by_the_lowest_three_branches_in_100_nm_grains": 50, "lattice_thermal_diffusivity_mm2_per_s": 1.2, "isochoric_heat_capacity_MJ_per_m3_K": 2.72, "heat_carriers": {"median_free_path_nm": 18, "median_speed_km_per_s": 2.7, "median_lifetime_ps": 5.9, "percent_of_heat_capacity_that_carries_half_the_heat": 0.71}, "frequency_below_which_heat_is_carried_cm-1": {"50%": 62, "90%": 189}, "percent_of_heat_by_frequency_cm-1": {"0 to 50": 32, "50 to 100": 45, "100 to 150": 9, "150 to 200": 4, "200 to 250": 2, "250 to 300": 2, "300 to 350": 0, "over 350": 5}, "percent_of_heat_by_branch": {"1": 15, "2": 19, "3": 27, "4": 8, "5": 10, "6": 2, "7 to 78": 20}, "modes_that_carry_the_most_heat": [{"branch": 3, "at": "q = (1/7, 0, 1/5)", "equivalent_wavevectors": 12, "frequency_cm-1": 62, "speed_km_per_s": 5.8, "lifetime_ps": 8.2, "percent_of_heat": 9.1}, {"branch": 3, "at": "q = (1/7, 0, 0)", "equivalent_wavevectors": 6, "frequency_cm-1": 56, "speed_km_per_s": 6.2, "lifetime_ps": 9.4, "percent_of_heat": 7.3}, {"branch": 2, "at": "q = (1/7, 0, 1/5)", "equivalent_wavevectors": 12, "frequency_cm-1": 31, "speed_km_per_s": 2.9, "lifetime_ps": 20, "percent_of_heat": 5.7}, {"branch": 2, "at": "q = (1/7, 0, 0)", "equivalent_wavevectors": 6, "frequency_cm-1": 28, "speed_km_per_s": 3.0, "lifetime_ps": 28, "percent_of_heat": 5.2}, {"branch": 1, "at": "q = (1/7, 0, 0)", "equivalent_wavevectors": 6, "frequency_cm-1": 20, "speed_km_per_s": 2.4, "lifetime_ps": 32, "percent_of_heat": 3.8}, {"branch": 3, "at": "q = (0, 0, 1/5)", "equivalent_wavevectors": 2, "frequency_cm-1": 31, "speed_km_per_s": 4.7, "lifetime_ps": 29, "percent_of_heat": 3.3}, {"branch": 5, "at": "q = (1/7, 0, 2/5)", "equivalent_wavevectors": 12, "frequency_cm-1": 75, "speed_km_per_s": 4.7, "lifetime_ps": 5.3, "percent_of_heat": 3.0}, {"branch": 1, "at": "q = (0, 0, 1/5)", "equivalent_wavevectors": 2, "frequency_cm-1": 15, "speed_km_per_s": 2.3, "lifetime_ps": 67, "percent_of_heat": 1.8}], "heat_capacity_weighted_anharmonic_linewidth_percent_of_frequency": 3.4, "cubic_forces_at_classical_thermal_displacements_percent_of_harmonic": 22, "four_phonon_percent_of_heat_carrying_phonons_scattering": 9, "tunnelling_percent_of_conductivity": 18}, "structure": {"cell": {"a": 6.391, "c": 10.432}, "sites": [["Ca", "2b", "1/3", "2/3", 0], ["Ca", "2b", "1/3", "2/3", 0.3845], ["Sn", "6c", 0.1643, 0.8357, 0.6693], ["O", "2a", 0, 0, 0.065], ["O", "2b", "1/3", "2/3", 0.7772], ["O", "6c", 0.161, 0.839, 0.2626], ["O", "6c", 0.4765, 0.5235, 0.5597]], "relaxed_in": "r²SCAN", "starting_structure": "a calculated one from the Alexandria database"}, "ground_state": {"method": "r²SCAN", "program": "dft", "energy_above_hull_meV_per_atom": 81, "magnetic_order": "none"}, "notes_on_the_results": {"notes": ["The conductivity would be 10% higher without four-phonon scattering, and unchanged in the relaxation-time approximation.", "Our own correction for the longest sound waves, which phono3py's mesh samples poorly, gives 13% of the conductivity.", "The grains' walls are taken to scatter every phonon. The conductivity in grains includes 0.58 W/(m K) of tunnelling, which was calculated again with the walls' scattering added to the modes' widths. The values by axis within one grain include tunnelling.", "Tunnelling isn't calculated again for the mean values without four-phonon scattering and with one isotope of each element, but is held at 0.58 W/(m K).", "By the fitted force constants, the lowest optical mode at Γ is 59 cm⁻¹, moving the atoms mostly perpendicular to c, with 74% of its kinetic energy on Sn and 21% on O; and the lowest mode of the waves that double the cell, at A, is 37 cm⁻¹, moving the atoms mostly perpendicular to c, with 66% of its kinetic energy on Sn, 22% on O and 12% on Ca. Under 40 cm⁻¹ the fit can be off by tens of cm⁻¹, and can hide a weak instability. A mode can be low because its atoms are heavy, so these shares needn't show which atom is held most loosely.", "A separate calculation of its harmonic spectrum, by frozen waves, found no imaginary mode at its own wavevectors.", "The remaining notes are on the crystal's structure and ground state.", "Another structure of this formula, one from the Materials Project in space group C2/m, lies 65 meV per atom below the crystal."]}, "run_times": {"this_property": ["Drawing of randomly displaced supercells: 3 s on 4 vCPUs (AMD EPYC).", "r²SCAN single point, 54 runs: from 10 s (78 atoms, 4 k-points) to 40 s (130 atoms, 6 k-points) on 16 vCPUs (AMD EPYC), summing to 18 min.", "r²SCAN single point, 4 runs: from 18 s to 21 s (both of those: 78 atoms, 2 k-points) on 4 vCPUs (AMD EPYC), summing to 80 s.", "r²SCAN DFPT permittivity and Born charges with their ground state (26 atoms, 75 k-points, further k-points of its own for the field's response): 37 s on 16 vCPUs (AMD EPYC).", "phono3py and FourPhonon, phonon Boltzmann transport with three-phonon scattering and randomly sampled four-phonon processes, after a fit of force constants to given forces (26 atoms, 245 three-phonon q-points): 7.0 min on 16 vCPUs (AMD EPYC).", "Together these used 6.9 vCPU-hours."]}}